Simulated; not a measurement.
{"formula": "KGaCr2O8", "space_group": "C2/m", "property": "spin–orbit splittings at the band edges", "method": {"name": "r²SCAN with spin–orbit coupling", "program": "dft", "known_error": "In our tests on 11 semiconductors with no atom heavier than tellurium, r²SCAN's split-off energies were typically 5% under the measured ones (in Carrier and Wei, arXiv:cond-mat/0403409), while its gaps are usually too narrow, and its spin splittings have had only one test against measurement (Sakano et al., arXiv:1205.3005)."}, "notes": ["The bands, and so the gap, were made self-consistent with spin–orbit coupling, with no atom moved.", "The crystal has an inversion, which with time reversal keeps every level twofold, so no band's spins are split.", "Coordinates of k are in the reciprocal axes of the conventional cell.", "The remaining notes are on the crystal's structure and ground state.", "In a chromate or an alkali metal's vanadate, the gap in r²SCAN can be too wide, as four were by 15 to 23% in our tests."], "values": {"r²SCAN_gap_without_the_coupling_eV": 2.63, "r²SCAN_gap_with_the_coupling_eV": 2.63, "valence_top_at": "zone-boundary point k = (0, 0, 0.5)", "conduction_bottom_at": "near k = (1, 0.28, 0)", "valence_spin_splitting_meV": 0, "valence_spin_splitting_coefficient_α_eV_Å": 0, "conduction_spin_splitting_meV": 0, "conduction_spin_splitting_coefficient_α_eV_Å": 0}, "structure": {"cell": {"a": 8.53, "b": 5.441, "c": 7.676, "beta": 95.2}, "sites": [["K", "2a", 0, 0, 0], ["Ga", "2c", 0, 0, 0.5], ["Cr", "4i", 0.3757, 0, 0.7038], ["O", "4i", 0.2288, 0, 0.552], ["O", "4i", 0.3165, 0, 0.8951], ["O", "8j", 0.0162, 0.2485, 0.3181]], "relaxed_in": "r²SCAN", "starting_structure": "a calculated one from the Materials Cloud three-dimensional crystals database, as copied in the data set Massive Atomic Diversity"}, "ground_state": {"method": "r²SCAN", "program": "dft", "energy_above_hull_meV_per_atom": 0, "magnetic_order": "none"}, "notes_on_the_results": {"notes": ["Without the coupling, the valence edge at the zone-boundary point k = (0, 0, 0.5) has three levels within 293 meV. With it, the second pair of levels there lies 274 meV lower than the first, and the third 294 meV lower. The closest fit to one threefold level has a split-off energy of 3.7 meV. That doesn't count as a value, since unrelated levels can fit so small an energy by chance.", "Without the coupling, the conduction edge isn't a threefold level that lies clear of the other bands, so it gets no split-off energy."]}, "run_times": {"this_property": ["r²SCAN+SOC single point with band energies (12 atoms, 63 k-points, with a search for the band edges over many further k-points): 13 s on 16 vCPUs (AMD EPYC)."]}}